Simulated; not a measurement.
{"formula": "CaRuO3", "space_group": "P6_322", "property": "a calculation that gave no result", "of": {"calculation": "the electrons' response", "settings": {"functional": "hse06"}}, "method": {"name": "the electrons' response in HSE06, for the crystal as relaxed in r²SCAN", "program": "dft"}, "notes": ["The remaining notes are on the crystal's structure and ground state.", "Without a U, r²SCAN can turn an insulating oxide or halide with moments into a metal.", "r²SCAN can give a metal moments that are too large, or that the real one lacks, and can choose the wrong order."], "caution": "The crystal's structure or ground state is in some doubt; see the notes after the results.", "structure": {"cell": {"a": 5.505, "c": 5.085}, "sites": [["Ca", "2c", "1/3", "2/3", 0.25], ["Ru", "2b", 0, 0, 0.25], ["O", "6g", 0.7191, 0, 0]], "relaxed_in": "r²SCAN", "starting_structure": "a calculated one from the Open Quantum Materials Database"}, "ground_state": {"method": "r²SCAN", "program": "dft", "energy_above_hull_meV_per_atom": 66, "magnetic_order": "antiferromagnetic", "kind_of_order_is_decided_in_this_method": false}, "notes_on_the_results": {"notes": ["The electrons, or their response, did not reach self-consistency.", "The remaining notes are on the crystal's structure and ground state.", "The crystal lies 66 meV per atom above another structure of this formula, a measured one (COD 1533864) in space group Pnma.", "The magnetic order is undecided, since the lowest states are too close to rank with confidence.", "The ground state leaves out spin–orbit coupling, which is strong on Ru, and can change or remove the moments, and with them the order and any gap."]}, "run_times": {"this_calculation": ["HSE06 single point (20 atoms, 36 k-points, spin-polarised): 72 s on 16 vCPUs (AMD EPYC).", "HSE06 DFPT permittivity and Born charges with their ground state, stopped by an error, 2 runs (20 atoms, 36 k-points, spin-polarised): 17 to 19 min each on 32 vCPUs (AMD EPYC).", "Together these used 19 vCPU-hours."]}}